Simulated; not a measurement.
{"formula": "YHf3N4", "space_group": "P6_3/mmc", "property": "Raman spectrum", "method": {"name": "harmonic modes at Γ, from force constants by perturbation theory in r²SCAN", "program": "The DFT code, with our own scripts for the modes and their symmetries", "known_error": "In our tests on 8 metals, half of 23 measured Raman lines were met within 2.1%, but three were 13 to 15% off."}, "notes": ["Only a few kinds of bond are examined in naming a mode's motion, so it may also stretch others.", "The lines' areas aren't calculated.", "The k-points can move a metal's low modes far: in our tests a denser mesh raised one by half in one metal, and made a large imaginary one real in another.", "The values leave out spin–orbit coupling."], "caution": "Some of these results are doubtful; see the notes after them.", "structure": {"cell": {"a": 3.242, "c": 21.489}, "sites": [["Y", "2c", "1/3", "2/3", 0.25], ["Hf", "2a", 0, 0, 0], ["Hf", "4f", "1/3", "2/3", 0.6217], ["N", "4e", 0, 0, 0.1772], ["N", "4f", "1/3", "2/3", 0.0603]], "relaxed_in": "r²SCAN", "starting_structure": "a calculated one from the Alexandria database"}, "values": {"lines_allowed_by_symmetry": 10, "strongest_line_cm-1": null, "strongest_line_percent_of_area": null, "strongest_line_efficiency_1e-9_per_cm_per_sr": null, "total_efficiency_1e-9_per_cm_per_sr": null, "lines": [{"frequency_cm-1": 62, "symmetry": "E2g", "kinetic_energy_and_motion": "Hf 73%, Y 21%"}, {"frequency_cm-1": 86, "symmetry": "E1g", "kinetic_energy_and_motion": "Hf 97%"}, {"frequency_cm-1": 145, "symmetry": "E2g", "kinetic_energy_and_motion": "Y 74%, Hf 24%"}, {"frequency_cm-1": 148, "symmetry": "A1g", "kinetic_energy_and_motion": "Hf 98%"}, {"frequency_cm-1": 470, "symmetry": "A1g", "kinetic_energy_and_motion": "N 98%; stretches Hf–N"}, {"frequency_cm-1": 471, "symmetry": "E2g", "kinetic_energy_and_motion": "N 93%; stretches Hf–N"}, {"frequency_cm-1": 472, "symmetry": "E1g", "kinetic_energy_and_motion": "N 97%; stretches Hf–N"}, {"frequency_cm-1": 507, "symmetry": "E1g", "kinetic_energy_and_motion": "N 100%; stretches Hf–N"}, {"frequency_cm-1": 507, "symmetry": "E2g", "kinetic_energy_and_motion": "N 100%; stretches Hf–N"}, {"frequency_cm-1": 533, "symmetry": "A1g", "kinetic_energy_and_motion": "N 100%; stretches Hf–N"}], "optical_modes_by_where_symmetry_allows_them": {"Raman": "3A1g + 3E1g + 4E2g", "infrared": "4A2u + 4E1u", "neither Raman nor infrared": "4B1g + 4B2u + 4E2u"}}, "ground_state": {"method": "r²SCAN", "program": "dft", "energy_above_hull_meV_per_atom": 39, "magnetic_order": "none"}, "notes_on_the_results": {"notes": ["In r²SCAN the crystal has no gap, so any laser would be in resonance.", "A separate calculation of its harmonic spectrum, by frozen waves, found no imaginary mode at its own wavevectors."]}, "run_times": {"this_property": ["r²SCAN DFPT Γ-point phonons with their ground state (16 atoms, 675 k-points): 44 min on 16 vCPUs (Intel Xeon)."]}}